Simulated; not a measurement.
{"material": "amorphous As₂₈In₁₂Se₆₀", "nominal_atomic_percent": {"As": 28.0, "In": 12.0, "Se": 60.0}, "how_its_cells_were_made": "A learned potential (a NEP) cooled 6 melts of about 100 atoms (starting temperature 1200 K) at 0.7 K/ps, under 0.3 GPa, and another, PET-MAD, annealed them. VASP, in r²SCAN+rVV10 without spin, then relaxed each glass's atoms and volume at 0 K. The melts were cooled under a load, which was chosen to bring six trial glasses near their measured densities. So fast a quench leaves more disorder than a real glass has, and the composition may really crystallise or unmix.", "cell": "Number 5 of 6. One cell's values scatter about the glass's.", "atoms_in_the_cell": {"As": 28, "In": 12, "Se": 60}, "structure": {"method": "A learned potential's quench, last relaxed in r²SCAN+rVV10 by our DFT code.", "cubic_cell_side_angstrom": 14.175, "positions_angstrom": {"As": [[13.21, 13.06, 7.52], [3.34, 11.35, 6.14], [10.17, 3.78, 11.35], [9.87, 10.67, 7.12], [5.77, 0.43, 11.29], [1.03, 6.99, 12.77], [2.46, 0.53, 5.6], [12.87, 2.13, 12.78], [11.18, 11.67, 2.5], [2.64, 4.49, 10.1], [2.1, 14.07, 12.09], [3.32, 11.34, 2.59], [4.73, 5.91, 6.52], [1.65, 4.49, 5.56], [0.09, 9.72, 6.71], [6.5, 7.7, 4.06], [1.44, 1.48, 8.77], [10.83, 0.29, 10.62], [6.75, 2.73, 14.11], [9.81, 3.88, 0.74], [7.91, 14.09, 8.42], [6.85, 9.12, 13.4], [0.16, 8.11, 2.64], [3.18, 3.61, 3.78], [7.23, 6.8, 8.83], [11.79, 1.15, 1.89], [10.3, 7.4, 12.54], [6.83, 11.9, 7.84]], "In": [[3.19, 10.77, 13.12], [9.9, 7.2, 2.19], [7.32, 11.55, 1.94], [6.09, 3.27, 8.9], [13.08, 9.8, 13.94], [11.25, 7.26, 8.33], [4.45, 0.38, 1.23], [12.87, 6.26, 5.28], [10.54, 3.32, 4.84], [4.21, 7.12, 11.44], [6.58, 4.39, 3.18], [10.06, 13.9, 5.15]], "Se": [[9.33, 13.26, 2.42], [3.32, 12.34, 11.04], [3.7, 1.66, 11.76], [10.63, 1.19, 12.95], [8.1, 9.25, 2.98], [8.31, 8.38, 11.64], [12.27, 1.38, 4.25], [0.2, 10.4, 1.96], [8.36, 6.13, 4.29], [1.04, 9.4, 12.23], [8.15, 2.55, 2.07], [5.2, 2.99, 4.91], [12.21, 4.45, 12.51], [1.52, 12.56, 5.08], [6.15, 5.59, 10.68], [10.89, 10.91, 11.18], [13.84, 7.44, 7.49], [11.55, 11.7, 4.87], [8.54, 5.84, 0.26], [5.59, 0.68, 8.49], [13.7, 2.25, 0.88], [8.54, 1.85, 5.47], [14.09, 13.95, 9.63], [8.09, 11.71, 5.74], [7.58, 4.81, 7.48], [9.8, 8.34, 6.47], [12.12, 8.22, 3.75], [2.73, 6.69, 5.49], [12.9, 13.21, 1.74], [6.67, 0.33, 13.84], [3.49, 9.73, 4.36], [11.49, 4.75, 6.8], [2.36, 13.27, 0.27], [11.17, 4.71, 2.55], [9.9, 5.87, 10.15], [13.66, 7.0, 0.57], [2.19, 1.41, 3.39], [4.19, 9.73, 1.1], [3.67, 3.95, 7.93], [10.52, 9.07, 0.29], [3.12, 6.44, 13.72], [8.2, 10.35, 8.98], [6.97, 2.5, 11.24], [0.54, 1.66, 6.53], [8.57, 13.5, 10.67], [11.76, 8.73, 10.87], [2.24, 10.02, 7.79], [5.32, 12.86, 3.14], [5.23, 7.83, 7.82], [12.92, 10.76, 8.41], [0.47, 3.51, 9.67], [7.45, 11.43, 13.55], [2.11, 6.81, 9.89], [5.24, 9.51, 11.58], [12.45, 11.98, 12.59], [0.17, 4.86, 3.71], [10.97, 13.85, 7.75], [4.61, 3.0, 1.0], [10.78, 2.42, 9.48], [5.35, 6.51, 2.33]]}}, "density": {"method": "The volume that VASP's r²SCAN+rVV10 gave after the learned potential's quench.", "known_error": "It was about 4% under the measured density in 32 chalcogenide glasses and films.", "g_per_cm3": 4.79}, "thermal_conductivity": {"method": "Calculated by the harmonic theory of Allen and Feldman, in r²SCAN+rVV10 without spin, by our plane-wave PAW DFT code. That relaxed the cell's atoms again at its volume, to 0.003 eV/Å, and found its force constants by perturbation theory, at 300 eV and Γ. They were interpolated to 4×4×4 wavevectors, with the long-ranged forces of the Born charges. A mode's diffusivity sums its couplings to the others by the heat flux, and we gave that sum's delta function a Gaussian's standard deviation of 0.39 meV, which is four spacings of the lower half of the modes. The modes have Bose–Einstein statistics, and the structure is frozen at every temperature. Anharmonicity, the long free paths of sound waves, any electrons' heat and a film's interfaces are left out.", "known_error": "It usually reads low, and it failed its check on changes. For about 35 chalcogenide glasses and films at room temperature, it gave a median of about 0.75 of the measured value, and 0.6 to 1.15 for eight in ten. Most bulk selenides read about 0.7, as did Ge₂Sb₂Te₅, the best-measured film, while one laboratory's films and two Te-rich glasses mostly read high. It followed the changes among bulk Ge–Ga–Se glasses, but among like tellurides it did worse than assuming none. Other temperatures are unchecked, and many such glasses soften or crystallise below 600 K.", "at_300_k_w_per_m_k": 0.169, "along_x_y_and_z_at_300_k_w_per_m_k": [0.143, 0.195, 0.17], "by_temperature_w_per_m_k": {"100 K": 0.149, "150 K": 0.161, "200 K": 0.166, "250 K": 0.168, "300 K": 0.169, "400 K": 0.171, "500 K": 0.172, "600 K": 0.172}}, "dielectric_response": {"method": "Perturbation theory in r²SCAN+rVV10 by our DFT code, on one shifted k-point, with the ions' part from the harmonic modes at Γ. One soft mode can dominate that part in a cell.", "known_error": "These weren't checked against measurements, and defect levels in a quenched cell's gap can inflate them. In 99 chalcogenide cells the electronic constant was a median 6% above that of a method in VASP, and the static one 9%.", "electronic_dielectric_constant": 8.74, "static_dielectric_constant": 18.7, "mean_born_charges_e": {"As": 1.96, "In": 3.17, "Se": -1.55}}, "run_times": ["r²SCAN+rVV10 relaxation, perturbation theory with a field and Allen–Feldman sums in our DFT code (100 atoms): 1,093 s on 16 vCPUs (AMD EPYC)."]}